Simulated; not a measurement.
{"formula": "FeC6N6H4", "space_group": "P2_1/c", "property": "refractive index and optical absorption", "method": {"name": "r²SCAN+rVV10 by independent particles, moved to HSE06's gap, without excitons, local fields, phonons or spin–orbit coupling", "program": "dft"}, "notes": ["The onsets rest on HSE06's gap, which is too narrow in such crystals, and leave out excitons, which lower a real edge and so take back much of that error, or reverse it. In our two tests, that gap lay 0.3 and 0.4 eV above the measured edge of absorption.", "The remaining notes are on the crystal's structure and ground state.", "In a crystal of molecules, the gap in r²SCAN+rVV10 was typically 35 to 45% narrower than by G₀W₀ in our tests."], "caution": "Some of these results are doubtful; see the notes after them.", "structure": {"cell": {"a": 6.114, "b": 10.764, "c": 6.944, "beta": 104.78}, "sites": [["Fe", "2a", 0, 0, 0], ["C", "4e", 0.1419, 0.051, 0.8071], ["C", "4e", 0.1708, 0.645, 0.5338], ["C", "4e", 0.2266, 0.0741, 0.2026], ["N", "4e", 0.2291, 0.0809, 0.6848], ["N", "4e", 0.2811, 0.7339, 0.5558], ["N", "4e", 0.3642, 0.1165, 0.3345], ["H", "4e", 0.2908, 0.098, 0.5621], ["H", "4e", 0.4157, 0.7009, 0.094]], "relaxed_in": "r²SCAN+rVV10", "starting_structure": "a measured one from the Crystallography Open Database"}, "values": {"refractive_index_at_long_wavelengths": 1.71, "electronic_permittivity": 2.94, "refractive_index_at_589_nm": 1.74, "refractive_index_at_589_nm_by_polarisation": {"along b": 1.72, "perpendicular to the bc plane": 1.74, "along c": 1.77}, "birefringence_at_long_wavelengths": 0.044, "birefringence_at_589_nm": 0.046, "abbe_number": 36, "onset_of_direct_absorption_at_1_per_μm_eV": 6.25, "onset_above_band_gap_eV": 0.09, "onset_of_direct_absorption_at_10_per_μm_eV": 6.35, "direct_absorption_at_589_nm_per_μm": 0, "efficiency_of_an_ideal_solar_cell_0.5_μm_thick_by_direct_absorption_percent": 0.0}, "ground_state": {"method": "r²SCAN+rVV10", "program": "dft", "energy_above_hull_meV_per_atom": 376, "magnetic_order": "none"}, "notes_on_the_results": {"notes": ["The shift to HSE06's gap, of 1.32 eV, is probably set by d or f levels. It would then be false for the other transitions, and this spectrum far from the real one.", "Every transition is moved up by 1.32 eV, which makes the least direct gap 6.17 eV, as in HSE06. That is also its band gap, to within 0.02 eV.", "The transition across r²SCAN+rVV10's least direct gap, at Γ, is forbidden or nearly so: its Kane energy 2|p|²/m is under 0.01 eV. The first transition at that point whose mean Kane energy is 1 eV or more lies 0.60 eV higher.", "The polarisations' onsets lie close together: their spread, from where one reaches 1 per μm to where all do, is 0.05 eV.", "Up to 13 eV, the mean ε₂, smoothed by 0.1 eV, has peaks of 5.7 at 7.1 eV, 4.6 at 8.8 eV, 4.6 at 9.9 eV and 3.2 at 11.4 eV.", "If this gap lies between the filled and the empty d levels of Fe, HSE06 may overstate it, since in pyrite it sets such levels over 1 eV farther apart than GW does (Zhang and Jiang, 2021, Front. Chem. 9, 747972). The onsets would then be too high, and the index too low.", "The remaining notes are on the crystal's structure and ground state.", "Its volume ends 5% smaller than in the measured structure from which it began. The calculation leaves out thermal and zero-point expansion."], "on_the_method": {"known_error": "In our test on pyrite, in which so large a shift was set by d levels, this method put the edge of absorption over 1 eV too high."}}, "run_times": {"this_property": ["HSE06 single point with band energies (34 atoms, 12 k-points, bands at 10 k-points): 21 s on 16 vCPUs (AMD EPYC).", "r²SCAN+rVV10 single point with independent-particle optics (34 atoms, 48 k-points, 24-point k-mesh for the optics, 181 bands, k·p interpolation between the k-points): 34 s on 16 vCPUs (AMD EPYC).", "r²SCAN+rVV10 single point with independent-particle optics (34 atoms, 48 k-points, 1 k-point for the optics, 72 empty bands): 27 s on 16 vCPUs (AMD EPYC).", "Together these used 22 vCPU-minutes."]}}